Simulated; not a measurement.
{"formula": "CdAlIO6", "space_group": "P-31c", "property": "band gap", "method": {"name": "HSE06, without phonons or spin–orbit coupling, but for the values that name the coupling", "program": "dft", "known_error": "In our tests on 31 oxides and halides of Zn, Cd, Ga, In, Ge, Sn or Sb, HSE06's gap was nearly always narrower than the measured one, by 0.55 eV on average."}, "notes": ["The change that spin–orbit coupling makes to the gap is from HSE06 made self-consistent with it."], "structure": {"cell": {"a": 5.004, "c": 9.73}, "sites": [["Cd", "2b", 0, 0, 0], ["Al", "2c", "1/3", "2/3", 0.25], ["I", "2d", "2/3", "1/3", 0.25], ["O", "12i", 0.0034, 0.3732, 0.643]], "relaxed_in": "r²SCAN", "starting_structure": "a calculated one from the Alexandria database"}, "values": {"band_gap_eV": 3.91, "gap_type": "indirect", "valence_top_at": "M", "conduction_bottom_at": "Γ", "least_direct_gap_eV": 4.04, "least_direct_gap_at": "Γ", "band_gap_with_spin_orbit_eV": 3.91, "least_direct_gap_with_spin_orbit_eV": 4.04}, "ground_state": {"method": "r²SCAN", "program": "dft", "energy_above_hull_meV_per_atom": 0, "band_gap_eV": 2.77, "band_gap_with_spin_orbit_eV": 2.78, "magnetic_order": "none"}, "run_times": {"this_property": ["HSE06 single point with band energies (18 atoms, 48 k-points, bands at 4 k-points): 26 s on 16 vCPUs (AMD EPYC).", "HSE06 single point (18 atoms, 32 k-points): 11 s on 16 vCPUs (AMD EPYC).", "HSE06+SOC single point (18 atoms, 32 k-points): 67 s on 16 vCPUs (AMD EPYC).", "Together these used 28 vCPU-minutes."]}}